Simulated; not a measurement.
{"formula": "LaTa2Al4", "space_group": "I4/mmm", "property": "Bader charges", "method": {"name": "r²SCAN, with Bader's analysis of the density", "program": "our DFT code", "known_error": "In our tests on over 100 crystals, our DFT code's and VASP's mean charges of an element differed by 0.01 e in the median, and by about 0.3 e at most, in perchlorates, where our DFT code's match a calculation with all the electrons."}, "notes": ["A Bader charge is not an oxidation state: in a salt it's usually smaller, and in an alloy it also counts how the atoms share the space.", "Our own script averages the atoms' charges, and gives any maximum of the density on a bond between two like atoms of a non-metal or metalloid to those atoms.", "Electrons between the atoms, as in an electride, count as an atom's unless the density has a maximum there.", "The values leave out spin–orbit coupling."], "structure": {"cell": {"a": 7.006, "c": 5.502}, "sites": [["La", "2a", 0, 0, 0], ["Ta", "4d", 0, 0.5, 0.25], ["Al", "8h", 0.3067, 0.3067, 0]], "relaxed_in": "r²SCAN", "starting_structure": "a calculated one from the Alexandria database"}, "values": {"mean_charges_e": {"La": 1.26, "Ta": -0.11, "Al": -0.26}, "mean_basin_volumes_Å3": {"La": 21.4, "Ta": 21.1, "Al": 17.9}}, "ground_state": {"method": "r²SCAN", "program": "our DFT code", "energy_above_hull_meV_per_atom": 75, "magnetic_order": "none"}, "run_times": {"this_property": ["Our DFT code, r²SCAN single point with Bader charges (7 atoms, 9×9×9 k-mesh): 15 s on 4 vCPUs (AMD EPYC)."]}}